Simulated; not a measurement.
{"film": "Ni2Si", "face": "δ-Ni₂Si(100)", "precursor": "Ni(dmap)2", "co_reactants": ["SiHCl3", "H2"], "abbreviations": {"Hdmap": "1-dimethylamino-2-propanol, C5H13NO", "dmap": "1-dimethylamino-2-propoxide, C5H12NO"}, "about": "A calculated cycle of thermal atomic layer deposition (ALD), in growth on one face of the film itself, so it says nothing of nucleation on another material. Its values are calculated, and use a measurement only where they say so. The precursor and the process may never have been tried, and volatility wasn't calculated. * marks an adsorbed species, (g) a gas and (s) a solid. Formulas show which atoms are joined, and no multiple bonds.", "caveat": "In rev-vdW-DF2's tests of this slab with Cl, CO and an adatom, a finer k-mesh than the energies' moved an energy of adsorption by up to 0.007 eV (0.5%), a wider cell (where the site was the same) by 0.009 eV (0.7%), and more held layers by 0.07 eV (5.0%), where the percentages are of those energies' mean size. The film is taken to be this form of the crystal, though it may grow in another, or be amorphous.", "series": ["Thermal ALD from Ni(dmap)2 and SiHCl3 and then H2, in which the film or its face changes"], "method": {"slab": "The slab was cut from the crystal at rev-vdW-DF2's lattice (a = 5.016, b = 3.715, c = 7.040 Å), and is 6.9 Å thick, with its lowest 44% of atoms held and Ni outermost. In rev-vdW-DF2 it had the lowest surface energy, by only 1 to 3%, of 57 endings of 9 low-index faces that aren't polar, each in its smallest cell, at chemical potentials midway between those of the film's equilibria with its two neighbouring solids.", "dft": "Plane-wave PAW DFT in our DFT code. Each adsorbed fragment and each step was calculated alone on a slab about 11 to 14 Å wide. Learned potentials proposed poses and paths, and rev-vdW-DF2 gave the structures and the adsorbates' harmonic vibrations. r²SCAN+rVV10, optB88-vdW and RPBE are single points on those. optB88-vdW is close kin to rev-vdW-DF2, so their agreement shows little. RPBE has no dispersion, and can leave a molecule unbound on those structures, which acts as a false barrier to its landing, so its kinetics means little for bulky precursors.", "network": "The steps were listed by rule: the loss of each ligand, the scissions of small fragments, chosen transfers of H and of ligands, and the ways to volatile products. A step outside that list may be faster. A metal complex or silane that any of our cycles doses is taken only in the pose in which it lands, even where a step makes it on the face. Some have a form that is lower by 0.2 to about 2 eV, so such a step can be far too slow. A larger ligand breaks down only by the one or two routes that a rough search with the learned potential PET-MAD found easiest, and takes H in one order. That choice matters: for one Ru precursor, adding other cycles' carbon fragments cut the growth 7 to 600 times, and the precursor's own deposition thousands of times.", "rates": "Harmonic transition-state theory, on the adsorbates' own modes less a saddle's lowest, with those under 50 cm⁻¹ raised to that, and ideal gases with their full entropy. There's no tunnelling, and equivalent paths count once. Diffusion and a molecule's landing in its adsorbed state are assumed to have no barrier. An atom joins or leaves a solid, with no barrier, as a bare adatom. On a flat face a lone one usually lies well above the solid, so the last ligand may leave more easily at a real step or island. A metal atom can also do so with one of the face's O, as at a kink, and in a further run with one halogen. Either can give etching, which may or may not be real. Where DFT's layers of a compound film's own elements, or of Al or Zn, gather into islands, atoms also pass straight between those and the solids, which can speed etching as well as growth, though a step's values are a lone adatom's. Other atoms first have to leave theirs.", "simulation": "Our own mean-field rate equations, with 15 sites a nm² and nothing fitted to measurements, ran from the clean face for up to 100 cycles. Residues can go on building up for thousands, so even a growth that isn't marked as still changing may later fall, or stop. By-products never return, one with a metal, Si or B but no C or H leaves no faster than its vapour pressure in that functional allows (where it isn't also a reactant, and the calculated solids and 100 Pa of O2 can make it up; RPBE's is often many powers of ten above the others', and can give false etching), and the face keeps its structure. In a cycle, residues stay on top and block the face, and a solid that their chemical potentials favour is only noted. The precursor was also run by itself, on the steps that all its cycles on this face share, and once more with its metal's carbides, nitrides, oxides and phosphides free to grow and one atomic layer of the film within reach. Any carbon of its own can also become graphite, with no barrier, in a third such run, and in no other. In those three its own O, and its N except on a nitride, are crowded as its other fragments are. No other solid has a surface of its own, so the model can miss the growth of an oxide that ends a real window. The cycles ended sooner only where they repeated exactly, or were very slow to integrate. Any others are marked as still changing if their deposit varied by over 5% plus 0.005 atoms a nm² in the last 30, unless they swing. A swing's mean can depend on the time steps. The metal and each calculated compound of the film's two elements can grow, with no barrier to nucleation or to mixing, though a bare metal atom reaches a compound only through its pure solid, and one atomic layer of the earlier film can react in each cycle, or in the whole of a reactant's run by itself. Many windows rest on that depth. Si or B that nothing takes up stays adsorbed, so its dose limits itself by assumption. Bare foreign adatoms that are under 1e-20 a site name no solid, unless the face also holds islands of them, or bare carbon chains.", "crowding": "A fragment's binding weakens as in DFT's layers of it, or of one with the same two or more atoms other than H, and steeply beyond the densest, which a small cell can make too sharp for a large ligand. Any other, and NH3, is raised by the layer's spreading pressure times its van der Waals footprint, and if it's volatile by at most its binding. Any attraction in DFT's layers is left out, unless single atoms gather into islands. A gas with a calculated vapour pressure counts as volatile above 1e-4 Pa, a sharp switch that can itself start or stop the growth. Only this cycle's own layers lend their curves, so another cycle on this face may crowd the same fragment differently. A molecule that may lie on top of the layer takes almost no room, so one that evaporates slowly can pile up past a layer. A metal complex's saddle is raised as its reactants are, and any other by the mean of its two sides. There are no hydrogen bonds between unlike species, so NH3 and H2O are hindered too much. In 5678 of our rev-vdW-DF2 calculations of a fragment or a saddle in a layer of another, made after this rule was chosen, the mean rise was 0.52 eV, and 0.80 eV by this rule, whose mean error was 0.50 eV (77% of the rises' mean size). 40% of those layers were of O, CO, Cl or F, and 75% on pure metals. A full layer can jam, since a step's products need their whole size in it, which can give a false lack of growth. Growth can be very sensitive to those sizes: making one residue 7% smaller cut one cycle's a hundredfold, and giving fragments that differ only in H their own sizes, in place of one, moved some onsets by over 200 K, in several functionals alike. The model also assumes that H crowds only H, that bare metal atoms crowd only each other, that a co-reactant's own O, N, halogen, Si, B, Al or Zn species crowd only each other (but for O beside a halide or oxide precursor), and that all the rest crowd each other. In DFT's layers those groups do crowd each other. The assumption stands in for a real layer's defects and for reactions on top of it, so the groups' amounts can add up to more than a real face holds. One further run has a single group. Where a layer was calculated in two cells, and its lone fragment binds more strongly in the wider one than in the narrower, that gain is left out, as is any smaller repulsion."}, "checks_against_measurements": ["This model missed our pass mark against published processes (70% of each outcome right, and temperatures within 50 K, better than guessing their median and 75% in order). So did an earlier version, whose cases guided its changes. It ran at its own doses, on flat faces, and is fitted to no case, but wasn't built blind to any. Growth counted, self-limited or not, at any temperature that the paper tried, unless one foreign solid stayed favoured. The figures are rev-vdW-DF2's. Its new cases are too few for a pass. Of 6 processes that grew the metal, it grew it in 3, but all of those are just old cases with one more dose. In 6 that grew an oxide or a nitride, it grew no metal, but nothing else either. For 7 precursors, its temperatures of decomposition were a mean 219 K from the published ones (42% of the absolute temperature; +162 K with its sign), or 120 K (23%; +40 K) if their carbon can become graphite, against 85 K for guessing their median. Many of the published ones are only upper bounds, and one is disputed. On the old cases, which are no test of the changes, it grew the metal in 19 of the 24 that did (RPBE in 4, and rev-vdW-DF2 in 2 if every adsorbate crowds every other), and wrongly in 3 of the 11 that didn't. It was off by 78 K (16%; +58 K) in 18 lowest reported temperatures of growth, against 47 K for guessing, and by 267 K (50%; +255 K) in 8 of decomposition, or 126 K (24%; +37 K) with graphite, against 86 K. Temperatures outside 50 to 650 °C count as those ends, and without graphite 9 of the 15 precursors didn't decompose below 650 °C. Most of the processes that grew the metal burn the ligands of Ru, Rh or Ir, and none confirms the model's growth from a chloride, or of a silicide or an aluminide.", "Against the tabulated enthalpies of 26 whole reactions of 12 precursors (halides, carbonyls and RuO₄), for each molecule of precursor, the mean absolute error was 1.57 eV (47% of the mean size) in rev-vdW-DF2, 1.59 (47%) in r²SCAN+rVV10, 1.94 (57%) in optB88-vdW and 1.76 (52%) in RPBE. Every one was too far uphill in every method, so the methods' spread doesn't show this error. VASP repeated three of them in all but RPBE, and was a further 0.05 to 0.36 eV uphill (2% to 13% of the error). In rev-vdW-DF2, 93 differences between them of over 0.3 eV (5.1 on average) were 15% off, and 95% had the right sign. So rev-vdW-DF2 missed our pass mark (0.5 eV and 15%). For 3 that burn two precursors' ligands, the mean absolute error was 5.53 eV (8.9% of the mean size) in rev-vdW-DF2, 4.46 (7.1%) in r²SCAN+rVV10, 5.67 (9.1%) in optB88-vdW and 4.88 (7.8%) in RPBE. So rev-vdW-DF2 missed our pass mark (the same).", "Against 15 barriers of small molecules on Ru, Rh, Ir and NiAl, derived from measurements (three are those of functionals that match molecular beams, one of them RPBE), the mean absolute error was 0.41 eV (46% of the mean size) in rev-vdW-DF2, 0.50 (55%) in r²SCAN+rVV10, 0.35 (39%) in optB88-vdW and 0.16 (18%) in RPBE. On average rev-vdW-DF2 put the 7 from the gas 0.56 eV (77%) too low, the 5 splittings on the surface 0.29 eV (31%) too low and the 3 recombinations 0.28 eV (22%) too high. In rev-vdW-DF2, 29 differences between them of over 0.2 eV (0.87 on average) were 58% off, and 86% had the right sign. So rev-vdW-DF2 missed our pass mark (0.2 eV and 25%, with differences under 50% off and 85% right in sign). RPBE met it. Trends between faces are barely tested. No measured case had a halogen, a precursor or a large ligand, or was on Mo or a silicide.", "Against 9 binding energies of H, O and small molecules on Ru, Rh and Ir, derived from measurements, the mean absolute error was 0.33 eV (29% of the mean size) in rev-vdW-DF2, 0.49 (43%) in r²SCAN+rVV10, 0.33 (29%) in optB88-vdW and 0.29 (25%) in RPBE. In rev-vdW-DF2, all of them were too strong. RPBE's error is mostly that of NH₃ and two alkanes, which it binds too weakly or not at all. So rev-vdW-DF2 missed our pass mark (0.2 eV and 25%, with differences under 50% off and 85% right in sign). Trends between faces are barely tested. No measured case had a halogen, a precursor or a large ligand, or was on Mo or a compound."], "this_network": {"fragments": 126, "steps": {"with a saddle": 185, "with no saddle on their lowest proposed path": 2, "with an estimated top": 1, "dropped, since a fragment of theirs falls apart by itself": 1}, "layers": 23}, "how_steps_are_given": "All are for the bare face, and count from reactants that lie apart, so crowding changes them. A rate is the constant times each reactant's coverage, and a landing's is for one site at its dose's pressure. The bonds and the prefactor are rev-vdW-DF2's, and the prefactor goes with the electronic barrier at 300 °C. The lists of fastest steps rank only scissions, chosen transfers and desorption, and not additions or most other reverse steps, which may be faster.", "cycle": {"simulation": "rev-vdW-DF2's at 300 °C", "outcome": "self-limited growth; a dose converts or removes nearly all of the main solid within reach, so the amounts may depend on that assumed depth", "its last cycle's balance for each Ni atom, to two figures, without traces but with side reactions, which an endless supply of gas can make huge": "Ni(dmap)2(g) + 80 SiHCl3(g) → 0.49 Ni2Si(s) + 0.21 SiCl3OCH(CH2N(CH3)2)(CH3)(g) + 1.3 CH3N(CH3)CH2C(CH3)O(g) + 39 SiCl4(g) + 0.44 CH3CHCH2(g) + 41 SiCl2(g) + 0.069 CH2CO(g) + 0.49 HCN(g) + 0.17 CO(g) + 39 H2(g) + 0.16 CH4(g) + 3.9 HCl(g) + 0.24 H2O(g)", "route": "One closed route along that cycle's net flows, for one unit of Ni2Si. Others run beside it, so its net reaction needn't be the balance. On balance this route takes up no H2.", "net": {"reaction": "2 Ni(dmap)2(g) + 4 SiHCl3(g) → Ni2Si(s) + 4 CH3N(CH3)CH2C(CH3)O(g) + 3 SiCl4(g) + 4 H2(g)", "electronic energy, and free energy at 200, 300 and 400 °C with each gas at 1 bar, in eV": {"rev-vdW-DF2": [0.43, -4.34, -5.19, -6.03], "r²SCAN+rVV10": [1.18, -3.6, -4.44, -5.29], "optB88-vdW": [0.88, -3.9, -4.74, -5.59], "RPBE": [-0.91, -5.68, -6.53, -7.37]}, "agreement": "The functionals agree on the sign at 300 °C, where they differ by up to 2.09 eV, or 40% of its mean size.", "by_other_methods": {"about": "Enthalpy at 298 K, partly from measurement. The gases and the solid's free atoms are in each method, in Gaussians, with rev-vdW-DF2's vibrations. The atoms condense by their elements' measured enthalpies of sublimation (CRC Handbook, 2000), and a compound forms from its elements in rev-vdW-DF2. It has no spin–orbit coupling, whose lowering of a heavy atom would put deposition further downhill. No rate or simulation uses it. Against the tabulated enthalpies of 12 reductions of gaseous halides and oxides by H₂, the mean absolute error was 0.46 eV (20% of the mean size) in ωB97M-V, 0.55 (23%) in ωB97M(2) and 0.35 (15%) in CCSD(T). So ωB97M-V missed our pass mark (0.5 eV and 15%). On the 26 reactions by which the slabs' methods were checked, the mean absolute error was 0.72 eV (21% of the mean size) in ωB97M-V, 0.85 (25%) in ωB97M(2) and 0.32 (9.4%) in CCSD(T). On the 3 that burn ligands, the mean absolute error was 1.68 eV (2.7% of the mean size) in ωB97M-V, 1.68 (2.7%) in ωB97M(2) and 0.32 (2.1%) in CCSD(T) (on the 1 that gave a value). No scored case had Rh or Ir. The double hybrid ωB97M(2) can break down on Ni and Co complexes: it gives 4.0 eV for Ni(CO)4 → Ni + 4 CO, over twice CCSD(T)'s 1.9. No scored case had Co.", "enthalpy_at_25_°C_eV": {"CCSD(T)": 1.16, "ωB97M-V": -0.32, "ωB97M(2)": 1.61}}}, "doses": [{"dose": "Ni(dmap)2", "sum": "24/7 Ni2Si(s) + 2 Ni(dmap)2(g) → 2/7 Ni31Si12(s) + 4 CH3N(CH3)CH2C(CH3)O(g) + 2 H2(g)", "steps": [{"step": "Ni(dmap)2(g) → Ni(dmap)2*", "times": "2", "rev-vdW-DF2": [-2.64, 0.0, 3.7, 3.7, 3.6], "r²SCAN+rVV10": [-3.05, 0.0, 3.7, 3.7, 3.6], "optB88-vdW": [-2.81, 0.0, 3.7, 3.7, 3.6], "RPBE": [-0.37, 0.0, 1.3, 0.8, 0.5]}, {"step": "Ni(dmap)2* → Ni(dmap)* + dmap*", "times": "2", "note": "Its top is the highest of several saddles.", "rev-vdW-DF2": [-1.8, 0.43, 9.4, 10.1, 10.6], "r²SCAN+rVV10": [-1.67, 0.63, 7.2, 8.3, 9.1], "optB88-vdW": [-1.76, 0.52, 8.4, 9.3, 10.0], "RPBE": [-1.87, 0.52, 8.4, 9.3, 10.0], "bonds_at_the_saddle": "Ni–O 3.12 Å", "log10_prefactor": 13.9}, {"step": "Ni(dmap)* → Ni(CH3N(CH3)CH2C(CH3)O)* + H*", "times": "2", "rev-vdW-DF2": [0.35, 0.81, 6.6, 7.9, 8.8], "r²SCAN+rVV10": [0.28, 0.79, 6.8, 8.1, 8.9], "optB88-vdW": [0.5, 0.89, 5.8, 7.2, 8.2], "RPBE": [0.46, 0.84, 6.3, 7.6, 8.6], "bonds_at_the_saddle": "C–H 1.93 Å", "log10_prefactor": 15.0}, {"step": "Ni(CH3N(CH3)CH2C(CH3)O)* → Ni* + CH3N(CH3)CH2C(CH3)O*", "times": "2", "note": "Its lowest proposed path had no saddle. Any further barrier is the height of a pose on that path over the lowest one.", "rev-vdW-DF2": [0.07, 0.4, 8.3, 9.1, 9.6], "r²SCAN+rVV10": [0.12, 0.49, 7.3, 8.2, 8.9], "optB88-vdW": [0.05, 0.35, 8.8, 9.5, 9.9], "RPBE": [0.02, 0.27, 9.7, 10.2, 10.5], "log10_prefactor": 12.6}, {"step": "dmap* → CH3N(CH3)CH2C(CH3)O* + H*", "times": "2", "rev-vdW-DF2": [0.53, 1.1, 2.9, 4.7, 6.0], "r²SCAN+rVV10": [0.53, 1.14, 2.5, 4.4, 5.8], "optB88-vdW": [0.61, 1.17, 2.2, 4.1, 5.5], "RPBE": [0.43, 1.19, 2.0, 4.0, 5.4], "bonds_at_the_saddle": "C–H 1.65 Å", "log10_prefactor": 14.4}, {"step": "CH3N(CH3)CH2C(CH3)O* → CH3N(CH3)CH2C(CH3)O(g)", "times": "4", "rev-vdW-DF2": [2.02, 2.02, -0.7, 2.9, 5.3], "r²SCAN+rVV10": [2.35, 2.35, -4.2, 0.0, 2.9], "optB88-vdW": [2.06, 2.06, -1.1, 2.5, 5.0], "RPBE": [0.53, 0.53, 13.0, 13.1, 13.1], "log10_prefactor": 20.6}, {"step": "2 H* → H2*", "times": "2", "rev-vdW-DF2": [-0.04, 0.4, 9.3, 10.1, 10.7], "r²SCAN+rVV10": [-0.05, 0.37, 9.7, 10.4, 10.9], "optB88-vdW": [-0.09, 0.4, 9.4, 10.2, 10.7], "RPBE": [-0.01, 0.47, 8.7, 9.6, 10.2], "bonds_at_the_saddle": "H–H 1.59 Å", "log10_prefactor": 13.7}, {"step": "H2* → H2(g)", "times": "2", "rev-vdW-DF2": [0.58, 0.58, 9.0, 9.9, 10.6], "r²SCAN+rVV10": [0.73, 0.73, 7.4, 8.6, 9.5], "optB88-vdW": [0.52, 0.52, 9.7, 10.5, 11.1], "RPBE": [0.37, 0.37, 11.2, 11.7, 12.1], "log10_prefactor": 15.0}, {"step": "Ni* → Ni(s)", "times": "2", "reaction_energy_eV": {"rev-vdW-DF2": -0.06, "r²SCAN+rVV10": -0.2, "optB88-vdW": -0.02, "RPBE": 0.08}}, {"step": "2/3 NiSi2(s) → 1/3 Ni2Si(s) + Si*", "times": "3", "reaction_energy_eV": {"rev-vdW-DF2": -0.32, "r²SCAN+rVV10": -0.2, "optB88-vdW": -0.32, "RPBE": -0.39}}, {"step": "31/7 Ni2Si(s) → 2/7 Ni31Si12(s) + Si*", "reaction_energy_eV": {"rev-vdW-DF2": 0.79, "r²SCAN+rVV10": 0.94, "optB88-vdW": 0.69, "RPBE": 0.68}}, {"step": "1/2 Ni(s) + Si* → 1/2 NiSi2(s)", "times": "4", "reaction_energy_eV": {"rev-vdW-DF2": -0.05, "r²SCAN+rVV10": -0.16, "optB88-vdW": -0.03, "RPBE": 0.04}}]}, {"dose": "SiHCl3", "sum": "2/7 Ni31Si12(s) + 4 SiHCl3(g) → 31/7 Ni2Si(s) + 3 SiCl4(g) + 2 H2(g)", "steps": [{"step": "SiHCl3(g) → SiHCl3*", "times": "4", "rev-vdW-DF2": [-1.57, 0.0, 4.8, 4.8, 4.8], "r²SCAN+rVV10": [-1.81, 0.0, 4.8, 4.8, 4.8], "optB88-vdW": [-1.52, 0.0, 4.8, 4.8, 4.8], "RPBE": [-0.62, 0.0, 4.8, 4.8, 4.8]}, {"step": "SiHCl3* → SiCl3* + H*, with no saddle by assumption", "times": "4", "note": "Many starts of SiHCl3* fell apart as they relaxed on the learned potential PET-MAD, so the simulation lets it split and rejoin with no saddle, beside any path that has one. DFT didn't test that.", "reaction_energy_eV": {"rev-vdW-DF2": -0.25, "r²SCAN+rVV10": -0.22, "optB88-vdW": -0.24, "RPBE": -0.23}}, {"step": "SiCl3* → SiCl2* + Cl*", "rev-vdW-DF2": [-0.22, 0.22, 10.3, 10.7, 10.9], "r²SCAN+rVV10": [-0.31, 0.11, 11.4, 11.6, 11.7], "optB88-vdW": [-0.08, 0.37, 8.7, 9.3, 9.8], "RPBE": [-0.03, 0.39, 8.4, 9.1, 9.6], "bonds_at_the_saddle": "Si–Cl 2.92 Å", "log10_prefactor": 12.6}, {"step": "SiCl2* → SiCl* + Cl*", "rev-vdW-DF2": [-0.13, 0.1, 11.6, 11.8, 11.9], "r²SCAN+rVV10": [-0.01, 0.17, 10.9, 11.2, 11.4], "optB88-vdW": [-0.16, 0.09, 11.8, 11.9, 12.0], "RPBE": [-0.35, 0.09, 11.7, 11.9, 12.0], "bonds_at_the_saddle": "Si–Cl 2.75 Å", "log10_prefactor": 12.7}, {"step": "SiCl* → Cl* + Si*", "rev-vdW-DF2": [-0.21, 0.32, 8.9, 9.5, 9.9], "r²SCAN+rVV10": [-0.26, 0.32, 9.0, 9.6, 10.0], "optB88-vdW": [-0.17, 0.35, 8.6, 9.2, 9.7], "RPBE": [0.03, 0.52, 6.8, 7.8, 8.4], "bonds_at_the_saddle": "Si–Cl 2.28 Å", "log10_prefactor": 12.3}, {"step": "SiCl3* + Cl* → SiCl4*", "times": "3", "rev-vdW-DF2": [1.15, 1.55, -4.1, -1.2, 0.8], "r²SCAN+rVV10": [1.18, 1.62, -4.9, -1.9, 0.2], "optB88-vdW": [1.1, 1.54, -4.0, -1.1, 0.9], "RPBE": [1.02, 1.52, -3.9, -1.0, 1.0], "bonds_at_the_saddle": "Si–Cl 2.08 Å", "log10_prefactor": 12.4}, {"step": "SiCl4* → SiCl4(g)", "times": "3", "rev-vdW-DF2": [0.95, 0.95, 6.8, 8.4, 9.4], "r²SCAN+rVV10": [1.14, 1.14, 4.7, 6.6, 8.0], "optB88-vdW": [0.99, 0.99, 6.4, 8.0, 9.1], "RPBE": [-0.09, 0.0, 13.0, 13.1, 13.1], "log10_prefactor": 16.7}, {"step": "2 H* → H2*", "times": "2", "values": "as above"}, {"step": "H2* → H2(g)", "times": "2", "values": "as above"}, {"step": "0.1154 Ni31Si12(s) + Si* → 1.192 Ni3Si2(s)", "times": "52/21", "reaction_energy_eV": {"rev-vdW-DF2": -0.21, "r²SCAN+rVV10": -0.33, "optB88-vdW": -0.15, "RPBE": -0.11}}, {"step": "2 Ni3Si2(s) → 3 Ni2Si(s) + Si*", "times": "31/21", "reaction_energy_eV": {"rev-vdW-DF2": -0.19, "r²SCAN+rVV10": -0.08, "optB88-vdW": -0.22, "RPBE": -0.27}}]}]}, "competing_reactions": {"fastest_steps_of_each_reactant_and_ligand": {"Ni(dmap)2*": [{"step": "Ni(dmap)2* → Ni(dmap)* + dmap*", "values": "as above"}, {"step": "Ni(dmap)2* → Ni(CH3N(CH3)CH2C(CH3)O)(dmap)* + H*", "rev-vdW-DF2": [-0.62, 1.15, 2.6, 4.5, 5.8], "r²SCAN+rVV10": [-0.58, 1.13, 2.8, 4.6, 5.9], "optB88-vdW": [-0.43, 1.28, 1.3, 3.4, 4.8], "RPBE": [-0.24, 1.28, 1.3, 3.3, 4.8], "bonds_at_the_saddle": "C–H 1.63 Å", "log10_prefactor": 14.6}, {"step": "Ni(dmap)2* → Ni(CH3N(CH2)CH2CH(CH3)O)(dmap)* + H*", "rev-vdW-DF2": [-0.54, 1.11, 2.4, 4.2, 5.5], "r²SCAN+rVV10": [-0.54, 1.2, 1.4, 3.4, 4.8], "optB88-vdW": [-0.28, 1.19, 1.6, 3.5, 4.9], "RPBE": [0.04, 1.22, 1.2, 3.3, 4.7], "bonds_at_the_saddle": "C–H 1.58 Å", "log10_prefactor": 14.0}, {"step": "Ni(dmap)2* → Ni(dmap)2(g)", "rev-vdW-DF2": [2.64, 2.64, -8.8, -4.0, -0.7], "r²SCAN+rVV10": [3.05, 3.05, -13.1, -7.6, -3.7], "optB88-vdW": [2.81, 2.81, -10.5, -5.5, -1.9], "RPBE": [0.37, 0.37, 13.0, 13.1, 13.1], "log10_prefactor": 19.2}], "SiHCl3*": [{"step": "SiHCl3* → SiCl3* + H*", "rev-vdW-DF2": [-0.25, 0.04, 12.9, 13.0, 13.0], "r²SCAN+rVV10": [-0.22, 0.06, 12.7, 12.8, 12.9], "optB88-vdW": [-0.24, 0.03, 13.0, 13.0, 13.0], "RPBE": [-0.23, 0.06, 12.6, 12.7, 12.8], "bonds_at_the_saddle": "Si–H 2.23 Å", "log10_prefactor": 13.3}, {"step": "SiHCl3* → SiHCl2* + Cl*", "rev-vdW-DF2": [-0.68, 0.26, 9.6, 10.1, 10.4], "r²SCAN+rVV10": [-0.83, 0.28, 9.4, 9.9, 10.3], "optB88-vdW": [-0.53, 0.28, 9.4, 9.9, 10.3], "RPBE": [-0.44, 0.3, 9.2, 9.7, 10.1], "bonds_at_the_saddle": "Si–Cl 2.37 Å", "log10_prefactor": 12.4}, {"step": "SiHCl3* → SiHCl3(g)", "rev-vdW-DF2": [1.57, 1.57, 0.3, 3.1, 5.0], "r²SCAN+rVV10": [1.81, 1.81, -2.3, 1.0, 3.2], "optB88-vdW": [1.52, 1.52, 0.9, 3.6, 5.4], "RPBE": [0.62, 0.62, 10.4, 11.4, 12.1], "log10_prefactor": 16.9}], "H2*": [{"step": "H2* → 2 H*", "rev-vdW-DF2": [0.04, 0.44, 9.3, 10.0, 10.5], "r²SCAN+rVV10": [0.05, 0.41, 9.6, 10.2, 10.7], "optB88-vdW": [0.09, 0.48, 8.9, 9.6, 10.2], "RPBE": [0.01, 0.48, 8.9, 9.7, 10.2], "bonds_at_the_saddle": "H–H 1.59 Å", "log10_prefactor": 13.9}, {"step": "H2* → H2(g)", "values": "as above"}], "dmap*": [{"step": "dmap* → CH3N(CH2)CH2CH(CH3)O* + H*", "rev-vdW-DF2": [0.41, 1.04, 3.4, 5.1, 6.2], "r²SCAN+rVV10": [0.38, 1.0, 3.7, 5.3, 6.5], "optB88-vdW": [0.51, 1.12, 2.5, 4.3, 5.6], "RPBE": [0.53, 1.17, 1.9, 3.9, 5.2], "bonds_at_the_saddle": "C–H 1.73 Å", "log10_prefactor": 14.2}, {"step": "dmap* → CH3N(CH3)CH2C(CH3)O* + H*", "values": "as above"}]}, "the_precursor_alone": {"gases_given_off_less_taken_up_per_nm2": {"H2(g)": 21, "CH3N(CH3)CH2C(CH3)O(g)": 8.1, "Ni(dmap)2(g)": -6.2, "HCN(g)": 4.2, "CO(g)": 1.9, "CH4(g)": 0.66, "C2H2(g)": 0.27}, "left_on_each_nm2": {"CHCHC*": 4.5, "Ni*": 2.5, "O*": 2.2, "SiOCH(CH2N(CH3)2)(CH3)*": 0.23}, "one_of_its_routes": "Ni(dmap)2(g) → Ni* + 2 CH3N(CH3)CH2C(CH3)O(g) + H2(g)", "steps": [{"step": "Ni(dmap)2(g) → Ni(dmap)2*", "values": "as above"}, {"step": "Ni(dmap)2* → Ni(dmap)* + dmap*", "values": "as above"}, {"step": "Ni(dmap)* → Ni(CH3N(CH3)CH2C(CH3)O)* + H*", "values": "as above"}, {"step": "Ni(CH3N(CH3)CH2C(CH3)O)* → Ni* + CH3N(CH3)CH2C(CH3)O*", "values": "as above"}, {"step": "dmap* → CH3N(CH3)CH2C(CH3)O* + H*", "values": "as above"}, {"step": "CH3N(CH3)CH2C(CH3)O* → CH3N(CH3)CH2C(CH3)O(g)", "times": "2", "values": "as above"}, {"step": "2 H* → H2*", "values": "as above"}, {"step": "H2* → H2(g)", "values": "as above"}]}, "by_thermodynamics": {"about": "Each reactant's most favourable overall reaction by itself or with the film, whatever its rate, among the calculated solids and this network's gases, by rev-vdW-DF2's free energy at 300 °C.", "Ni(dmap)2": {"reaction": "179/14 Ni2Si(s) + Ni(dmap)2(g) → 6/7 Ni31Si12(s) + 1/2 Si3N4(s) + SiO2(s) + 4 C(s) + 6 CH4(g)", "electronic energy, and free energy at 200, 300 and 400 °C with each gas at 1 bar, in eV": {"rev-vdW-DF2": [-9.28, -13.01, -13.67, -14.32], "r²SCAN+rVV10": [-9.88, -13.6, -14.26, -14.91], "optB88-vdW": [-10.15, -13.87, -14.53, -15.18], "RPBE": [-9.22, -12.95, -13.61, -14.25]}, "agreement": "The functionals agree on the sign at 300 °C, where they differ by up to 0.92 eV, or 7% of its mean size."}, "SiHCl3": {"reaction": "1/4 Ni2Si(s) + SiHCl3(g) → 1/2 NiSi(s) + 3/4 SiCl4(g) + 1/2 H2(g)", "electronic energy, and free energy at 200, 300 and 400 °C with each gas at 1 bar, in eV": {"rev-vdW-DF2": [-0.1, -0.16, -0.17, -0.18], "r²SCAN+rVV10": [-0.08, -0.15, -0.16, -0.17], "optB88-vdW": [-0.07, -0.13, -0.14, -0.15], "RPBE": [0.0, -0.07, -0.07, -0.08]}, "agreement": "The functionals agree on the sign at 300 °C, where they differ by up to 0.10 eV, or 74% of its mean size."}, "H2": "none"}, "decomposition_in_the_gas": {"method": "Single points in Gaussian bases in our DFT code, on PBE0-D3(BJ) structures, for the single steps that a search with the learned potential OrbMol-v2 found likeliest. Saddles have transition-state theory's rates, and bonds that break without one a ceiling, from rejoining at every collision. Surfaces, chains and routes of several steps aren't counted, and can be far faster. Against 5 measured rates of silanes' and aluminium alkyls' eliminations at high pressure, the rates were off by a mean factor of 18.1 in ωB97M-V, 19.8 in PBE0-D3(BJ) and 86.0 in r²SCAN-D4. So ωB97M-V missed our pass mark (tenfold, with differences under 50% off and 85% right in sign). No transition metal's rate was checked, nor the slowing at low pressure. These rates aren't in the simulation.", "Ni(dmap)2": {"fastest_at_400_°C": "Ni(dmap)2 → NiH(dmap) + CH3N(CH3)CH2C(CH3)O", "doubts": ["Some of these results are doubtful; see the notes after them."], "log10 of the calculated channels' forward rate per second at 200, 300 and 400 °C": {"ωB97M-V": [-4.7, -1.4, 0.9], "PBE0-D3(BJ)": [-3.3, -0.3, 1.9], "r²SCAN-D4": [-3.3, 0.2, 2.5], "ωB97M(2)": [-8.7, -3.2, 0.1], "CCSD(T)": [-6.8, -1.6, 0.8]}, "notes_on_the_results": {"doubts": ["The total lacks Ni(dmap)2 → Ni(dmap)(CH3) + CH3N(CH3)CH2CHO, which has no rate but may be faster.", "The fastest channel, Ni(dmap)2 → NiH(dmap) + CH3N(CH3)CH2C(CH3)O, needs a change of spin, so its real rate may be lower by many powers of ten.", "ωB97M-V's energy of Ni(dmap)2 → NiH(dmap) + CH3N(CH3)CH2C(CH3)O is 44 kJ/mol below CCSD(T)'s 293 (both electronic), so the main value is unsure.", "The energy of Ni(dmap)2 → NiH(dmap) + CH3N(CH3)CH2C(CH3)O by ωB97M(2) lies 49 kJ/mol outside the other functionals' 243 to 262 (all electronic). Either side may be wrong."]}}, "SiHCl3": {"fastest_at_400_°C": "SiHCl3 → SiCl2 + HCl", "log10 of the calculated channels' forward rate per second at 200, 300 and 400 °C": {"ωB97M-V": [-18.0, -12.5, -8.6], "PBE0-D3(BJ)": [-16.2, -11.0, -7.4], "r²SCAN-D4": [-15.6, -10.5, -7.0], "ωB97M(2)": [-18.8, -13.1, -9.2], "CCSD(T)": [-18.4, -12.8, -8.9]}}, "H2": {"fastest_at_400_°C": "H2 → 2 H", "log10 of a ceiling on the calculated channels' forward rate per second at 200, 300 and 400 °C": {"ωB97M-V": [-39.8, -31.6, -25.8], "PBE0-D3(BJ)": [-38.0, -30.1, -24.5], "r²SCAN-D4": [-39.4, -31.3, -25.6], "ωB97M(2)": [-39.8, -31.6, -25.8], "CCSD(T)": [-40.2, -31.9, -26.1]}}}}, "simulated_growth": {"about": "Simulated every 25 °C. Growth is the metal's atoms a nm² in the last cycle, and counts from 0.15. It's unlimited, as in chemical vapour deposition, if it's over 30 or if a dose of the precursor by itself still deposits over a quarter as much after 200 to 1,900 s of it, on the shared steps, which lack any traps or routes that this cycle's add. That deposit may then still be changing, by tenfold or more. What one reactant deposits otherwise is named at about that share, and etching is a net loss of the metal. Such rates assume an endless supply of gas. Self-limited growth needn't be saturated, since the cycle may clear the residues that stop a reactant by itself. A window is where growth is self-limited, the metal's share of the deposit is within 9 at.% of the film's, the precursor doesn't go on depositing with its residues, and no foreign solid is named. One is named only if it's favoured at the end of every dose (in unlimited growth, of the precursor's), among the elements and the incomplete set of compounds, nearly all binary, that were calculated. The face also has to hold over one atom a nm² of each of its foreign elements, even if only in whole ligands, so a solid may be favoured within a window too. Of several, the one that gains most for each of its atoms is named, though another may be more stable. The precursor's part of a deposit is its metal, and that co-reactant's is all the rest. A rise from one length to the next is steep if each usual dose's length adds over 0.15 atoms a nm², and over a quarter of the usual growth. Growth doesn't count as self-limited where that part passes 45 atoms a nm² (80 for the precursor on a metal, with a co-reactant of Si or B, or with one of Al or Zn where the precursor alone deposits under 0.15) with or after a steep rise, even if it then levels off. Where the hundredfold dose gave under 45, but over 13.5 and over 22.5 times the usual growth, a dose 1,000 times as long was run too, which counts only if its own rise is steep. All those runs start from the clean face, which a longer dose can poison sooner, so a rise can be missed. All four functionals put every checked deposition from a halide, a carbonyl or RuO4 too far uphill, by about half of its enthalpy's mean size, so a lack of growth, or etching, may be false even where they agree.", "doubt": "Any metal from the precursor by itself grows at this compound face's rates, though it would soon cover the face, so such growth may be false. The precursor's carbon has no sink in the model's main runs, so any that stays shuts the face, and limits the growth by assumption. A lack of deposition by the precursor alone, or a window's upper end, is therefore no sign that it's stable. In the other limit, if its carbon can also become graphite with no barrier, which may be too easy, the precursor alone first goes on depositing at 425 °C in rev-vdW-DF2. At 75 °C in r²SCAN+rVV10, where no growth is given, Ni starts to deposit within 200 more cycles, though perhaps not as the pure film. A functional was run so long at one temperature at most, so growth may start late at others too. At 300 °C that gas's vapour pressure is about 1e-2 Pa in rev-vdW-DF2, 1e-7 Pa in r²SCAN+rVV10, 1e-4 Pa in optB88-vdW and 1e8 Pa in RPBE. Whether rev-vdW-DF2 has a window rests on which adsorbates are assumed to crowd each other.", "rev-vdW-DF2": {"outcomes": {"50 °C": "self-limited growth, off the film's composition, with solid SiO2 favoured", "75 °C": "no growth of Ni2Si", "100 to 125 °C": "self-limited growth", "150 °C": "self-limited growth, with solid C favoured", "175 to 200 °C": "self-limited growth, with solid Si3N4 favoured", "225 to 275 °C": "self-limited growth", "300 to 425 °C": "self-limited growth; a dose converts or removes nearly all of the main solid within reach, so the amounts may depend on that assumed depth", "450 °C": "self-limited growth", "475 to 500 °C": "unlimited growth, with solid SiO2 favoured", "525 to 625 °C": "unlimited growth, with solid C favoured", "650 °C": "unlimited growth, with solid C favoured; the precursor by itself deposits more if its residues can form Ni3C (which is unstable to its elements at 300 °C, and so stands for an impure film)"}, "°C": [150, 200, 250, 300, 350], "Ni in a cycle": [1.4, 5.6, 6.8, 8.0, 9.9, 8.6, 7.2], "Si in a cycle": [0.71, 2.8, 3.4, 4.0, 5.0, 4.3, 3.6], "Ni from the precursor alone, with no sink for its carbon": [0, 0, 0.026, 0, 0, 0], "Ni from the precursor alone, if its residues can form solids, and its carbon graphite, with no barrier": [0, 0, 0.027, 0, 0, 0, 0.051], "atoms a nm² in a cycle with longer doses of Ni(dmap)2": {"50 °C, where a longer dose's amounts are still changing": {"times as long": [1, 10], "Ni": [0.3, 2.2, 2.4]}}, "still_changing_in_the_last_cycle": "50 to 100 °C", "earlier_cycles_that_did_grow_where_the_last_doesn't,_if_ten_or_more": {"75 °C": 67}, "C left in broken ligands by its first dose": [16, 15, 13, 12, 15, 15, 14]}, "r²SCAN+rVV10": {"outcomes": {"50 to 75 °C": "no growth of Ni2Si, with solid SiO2 favoured", "100 to 125 °C": "self-limited growth", "150 to 200 °C": "self-limited growth, with solid Si3N4 favoured", "225 °C": "self-limited growth; a dose converts or removes nearly all of the main solid within reach, so the amounts may depend on that assumed depth", "250 to 375 °C": "self-limited growth, off the film's composition", "400 °C": "self-limited growth", "425 to 475 °C": "self-limited growth; a dose converts or removes nearly all of the main solid within reach, so the amounts may depend on that assumed depth", "500 °C": "unlimited growth, with solid SiO2 favoured; the precursor by itself deposits more if its residues can form Ni3C (which is unstable to its elements at 300 °C, and so stands for an impure film)", "525 °C": "unlimited growth, with solid SiO2 favoured", "550 °C": "unlimited growth, with solid C favoured", "575 to 650 °C": "unlimited growth, with solid C favoured; the precursor by itself deposits more if its residues can form Ni3C (which is unstable to its elements at 300 °C, and so stands for an impure film)"}, "°C": [150, 200, 250, 300, 350], "Ni in a cycle": [0.54, 2.4, 5.1, 6.3, 5.9, 5.5, 4.8], "Si in a cycle": [0.27, 1.2, 2.6, 5.4, 5.3, 4.5, 3.4], "Ni from the precursor alone, with no sink for its carbon": [0, 0, 0, 0, 0, 0, 0], "Ni from the precursor alone, if its residues can form solids, and its carbon graphite, with no barrier": [0, 0.015, 0.015, 0.012, 0.013, 0.014, 0.021], "still_changing_in_the_last_cycle": "50 to 100 °C", "earlier_cycles_that_did_grow_where_the_last_doesn't,_if_ten_or_more": {"50 °C": 34, "75 °C": 16}, "C left in broken ligands by its first dose": [16, 14, 14, 13, 14, 14, 14], "at_75_°C_where_the_cycles_give_no_growth": {"left_on_each_nm2": {"Cl*": 7.1, "CH2CHCHNC*": 2.4, "O*": 2.2, "CH2CHCH2NC*": 0.23}, "Ni in a cycle, as the mean of the last 20 of 200 more": 0.17, "most_limiting_step": "SiCl3* + Cl* → SiCl4*, in the dose and purge of SiHCl3. Its barrier on the bare face is 1.62 eV. Made ten times faster both ways, it raises the growth a few cycles later from 0.16 to 0.62, the most of 18 tried that pile up no residue. Over the last 20 of 200 more cycles the mean growth is 0.65 with that haste, and 0.17 without."}}, "optB88-vdW": {"outcomes": {"50 °C": "self-limited growth, off the film's composition, with solid SiO2 favoured", "75 to 100 °C": "no growth of Ni2Si", "125 to 150 °C": "self-limited growth", "175 °C": "self-limited growth, with solid SiO2 favoured; a dose converts or removes nearly all of the main solid within reach, so the amounts may depend on that assumed depth", "200 °C": "self-limited growth", "225 to 450 °C": "self-limited growth; a dose converts or removes nearly all of the main solid within reach, so the amounts may depend on that assumed depth", "475 to 500 °C": "unlimited growth, with solid SiO2 favoured", "525 to 650 °C": "unlimited growth, with solid C favoured"}, "°C": [150, 200, 250, 300, 350], "Ni in a cycle": [0.084, 1.9, 7.7, 9.4, 13, 12, 9.7], "Si in a cycle": [0.032, 0.97, 3.8, 4.7, 6.5, 5.9, 4.8], "Ni from the precursor alone, with no sink for its carbon": [0, 0, 0.027, 0, 0, 0, 0.058], "Ni from the precursor alone, if its residues can form solids, and its carbon graphite, with no barrier": [0, 0, 0.029, 0, 0, 0, 0.048], "atoms a nm² in a cycle with longer doses of Ni(dmap)2": {"50 °C, where a longer dose's amounts are still changing": {"times as long": [1, 10], "Ni": [1.2, 3.5, 16]}}, "still_changing_in_the_last_cycle": "75 to 125 °C", "earlier_cycles_that_did_grow_where_the_last_doesn't,_if_ten_or_more": {"75 °C": 90, "100 °C": 15}, "C left in broken ligands by its first dose": [15, 16, 14, 11, 14, 15, 15]}, "RPBE": {"outcomes": {"50 to 225 °C": "no growth of Ni2Si", "250 °C": "no growth of Ni2Si; a dose converts or removes nearly all of the main solid within reach, so the amounts may depend on that assumed depth", "275 °C": "no growth of Ni2Si", "300 to 650 °C": "etching; a dose converts or removes nearly all of the main solid within reach, so the amounts may depend on that assumed depth"}, "°C": [150, 200, 250, 300, 350], "Ni in a cycle": [0.0055, 0.0091, 0.014, 0.021, -1.1, -10, -10], "Si in a cycle": [0, 0, 0.0071, 0.0088, -0.53, -5.0, -5.0], "Ni from the precursor alone, with no sink for its carbon": [0, 0, 0, 0, 0.0057, 0, 0], "Ni from the precursor alone, if its residues can form solids, and its carbon graphite, with no barrier": [0, 0, 0, 0, 0, 0.0092, 0], "C left in broken ligands by its first dose": [0.0094, 0.024, 0.034, 0.042, 0.054, 0.065, 0.071], "at_275_°C_where_the_cycles_give_no_growth": {"left_on_each_nm2": {"Ni*": 3.2}, "most_limiting_step": "Ni(dmap)2* → Ni(dmap)* + dmap*, in the dose and purge of Ni(dmap)2. Its barrier on the bare face is 0.52 eV. Made ten times faster both ways, it raises the growth a few cycles later from -0.014 to 0.18, the most of 47 tried that pile up no residue. Over the last 20 of 200 more cycles the mean growth is 0.18 with that haste, and -0.014 without."}}, "rev-vdW-DF2, if every adsorbate crowds every other": {"50 to 75 °C": "no growth of Ni2Si", "100 °C": "no growth of Ni2Si, with solid SiO2 favoured", "125 °C": "no growth of Ni2Si", "150 °C": "self-limited growth, off the film's composition", "175 to 300 °C": "unlimited growth, off the film's composition, with solid C favoured", "325 to 425 °C": "self-limited growth, off the film's composition", "450 °C": "unlimited growth, with solid SiO2 favoured; a dose converts or removes nearly all of the main solid within reach, so the amounts may depend on that assumed depth", "475 °C": "unlimited growth, with solid SiO2 favoured; the precursor by itself deposits more if its residues can form Ni3C (which is unstable to its elements at 300 °C, and so stands for an impure film)", "500 °C": "unlimited growth, with solid SiO2 favoured", "525 °C": "unlimited growth, with solid C favoured", "550 to 600 °C": "unlimited growth, with solid C favoured; the precursor by itself deposits more if its residues can form Ni3C (which is unstable to its elements at 300 °C, and so stands for an impure film)", "625 to 650 °C": "unlimited growth, with solid C favoured"}, "rev-vdW-DF2, if a metal atom can join or leave the film with one halogen, as at a kink": {"50 °C": "self-limited growth, off the film's composition, with solid SiO2 favoured", "75 °C": "no growth of Ni2Si", "100 to 125 °C": "self-limited growth", "150 °C": "self-limited growth, with solid C favoured", "175 to 200 °C": "self-limited growth, with solid Si3N4 favoured", "225 to 275 °C": "self-limited growth", "300 to 425 °C": "self-limited growth; a dose converts or removes nearly all of the main solid within reach, so the amounts may depend on that assumed depth", "450 °C": "self-limited growth", "475 to 500 °C": "unlimited growth, with solid SiO2 favoured", "525 to 625 °C": "unlimited growth, with solid C favoured", "650 °C": "unlimited growth, with solid C favoured; the precursor by itself deposits more if its residues can form Ni3C (which is unstable to its elements at 300 °C, and so stands for an impure film)"}}, "one_simulated_cycle": {"about": "Cycle 4 of rev-vdW-DF2's simulation at 300 °C, on each nm². Only the largest amounts are given.", "doses": [{"dose": "Ni(dmap)2", "gases_given_off_less_taken_up": {"H2(g)": 24, "CH3N(CH3)CH2C(CH3)O(g)": 13, "Ni(dmap)2(g)": -9.9, "HCN(g)": 4.9, "CO(g)": 1.7, "CH4(g)": 1.6, "CH2CO(g)": 0.69}, "left_after_its_purge": {"CHCHC*": 4.4, "O*": 2.4, "SiOCH(CH2N(CH3)2)(CH3)*": 2.1, "Ni*": 0.13}, "change_in_solids": {"Ni2Si(s)": -4.5, "Ni31Si12(s)": 0.59, "Ni3Si(s)": 0.24, "Ni3Si2(s)": -0.03}}, {"dose": "SiHCl3", "gases_given_off_less_taken_up": {"SiHCl3(g)": -800, "SiCl2(g)": 410, "SiCl4(g)": 380, "H2(g)": 380, "HCl(g)": 33, "SiCl3OCH(CH2N(CH3)2)(CH3)(g)": 2.1, "H2O(g)": 0.15}, "left_after_its_purge": {"CHCHC*": 4.4, "SiCl*": 3.1, "O*": 2.2, "Cl*": 1.8, "Si*": 1.1, "SiCl2*": 0.46}, "change_in_solids": {"Ni2Si(s)": 9.4, "Ni31Si12(s)": -0.59, "Ni3Si(s)": -0.24, "Ni3Si2(s)": 0.071, "NiSi(s)": 0.027}}, {"dose": "H2", "gases_given_off_less_taken_up": {"H2(g)": -14, "HCl(g)": 6.3, "CH3CHCH2(g)": 4.4, "H2O(g)": 2.2, "SiHCl3(g)": 0.012}, "left_after_its_purge": {"Si*": 4.8}, "change_in_solids": {}}]}, "simulated_window_up_to_400_°C": {"RPBE": "none", "rev-vdW-DF2, if every adsorbate crowds every other": "none", "caveat": "Within rev-vdW-DF2's window, a long dose of the precursor by itself favours solid C. It might go on decomposing on that solid, which the model can't show, so a real window may end far lower.", "solids_within_a_cycle": "At 300 °C rev-vdW-DF2 favours solid C after Ni(dmap)2, by 1.12 eV an atom; and SiO2 after SiHCl3, by 1.12 eV an atom. The model keeps such atoms on top, for another dose to remove, so a real film may be less pure, or that solid.", "self-limited growth, without the window's other conditions": {"rev-vdW-DF2": "50 and 100 to 400 °C", "optB88-vdW": "50 and 125 to 400 °C", "RPBE": "none"}}}